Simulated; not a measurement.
{"formula": "Ca3Co(SeO3)4", "space_group": "I4_1/a", "property": "electronic permittivity and Born charges", "method": {"name": "HSE06 perturbation theory, with the ions held, on the structure from r²SCAN+U (U = 2.3 eV on Co), in its magnetic order", "program": "dft", "known_error": "In our tests of HSE06 on 15 magnetic insulators, beside four in which it gave no value or didn't finish, the electronic permittivity was typically 6% from the measured one, and no crystal's mean error was much over 10%, except in two compounds of Eu, whose values were 20 and 51% too high."}, "notes": ["The indices and the reflectance, at normal incidence, hold well below the gap and above the vibrations, and the polarisability is by Clausius and Mossotti's relation. A single permittivity is a mean over directions, and the single index and the reflectance follow from the mean electronic permittivity. The principal indices are listed lowest first, and the birefringence is their spread.", "Tensors have x along a and y in the plane of a and b, and a Born tensor is that of the atom at its site's listed position, with a row for each direction of the field. An element's sites are numbered in the structure's order.", "The structure's stability wasn't tested in HSE06.", "The remaining notes are on the crystal's structure and ground state.", "In our tests on oxides, the gap in r²SCAN with a U missed measured ones by 0.5 eV on average, and was about as often too wide as too narrow.", "r²SCAN+U can choose the wrong magnetic order, or give one to a crystal that really has none."], "caution": "The crystal's structure or ground state is in some doubt; see the notes after the results.", "values": {"electronic_permittivity": 2.8, "refractive_index": 1.67, "principal_refractive_indices": [1.651, 1.686, 1.686], "birefringence": 0.035, "reflectance_below_the_gap": 0.064, "electronic_polarisability_Å3_per_formula_unit": 29.1, "electronic_permittivity_tensor": [[2.84, 0, 0], [0, 2.84, 0], [0, 0, 2.73]], "born_charges_e": [{"site": "Ca1", "mean": 2.29, "tensor": [[2.55, -0.17, 0], [0.17, 2.55, 0], [0, 0, 1.76]]}, {"site": "Ca2", "mean": 2.61, "tensor": [[2.36, 0.2, 0], [-0.2, 2.55, 0], [0, 0, 2.92]]}, {"site": "Co", "mean": 2.06, "tensor": [[2.14, -0.39, 0], [0.39, 2.14, 0], [0, 0, 1.9]]}, {"site": "Se", "mean": 2.35, "tensor": [[2.04, 0.38, 0.51], [0.23, 2.82, -0.12], [0.41, 0.02, 2.2]]}, {"site": "O1", "mean": -1.54, "tensor": [[-1.3, 0.2, 0.91], [-0.02, -1.37, 0.29], [0.47, -0.08, -1.93]]}, {"site": "O2", "mean": -1.62, "tensor": [[-2.42, -0.04, -0.64], [0.43, -1.34, 0.36], [-0.29, 0.21, -1.12]]}, {"site": "O3", "mean": -1.59, "tensor": [[-2.09, -0.27, -0.35], [-0.47, -1.15, -0.25], [-0.77, -0.25, -1.53]]}]}, "structure": {"origin_choice": 2, "cell": {"a": 7.589, "c": 22.575}, "sites": [["Ca", "4a", 0, 0.25, 0.125], ["Ca", "8e", 0, 0.25, 0.3009], ["Co", "4b", 0, 0.25, 0.625], ["Se", "16f", 0.1689, 0.0703, 0.4414], ["O", "16f", 0.0825, 0.446, 0.8752], ["O", "16f", 0.0991, 0.0599, 0.6746], ["O", "16f", 0.1283, 0.3948, 0.0306]], "relaxed_in": "r²SCAN+U (U = 2.3 eV on Co)", "starting_structure": "a calculated one from the Materials Project"}, "ground_state": {"method": "r²SCAN+U", "program": "dft", "energy_above_hull_meV_per_atom": 0, "magnetic_order": "ferromagnetic", "kind_of_order_is_decided_in_this_method": false}, "notes_on_the_results": {"notes": ["The remaining notes are on the crystal's structure and ground state.", "The magnetic order is undecided, since the lowest states are too close to rank with confidence.", "The gap depends on the order: in r²SCAN+U and on the same k-points, another state, with opposed spins and no net moment, has a gap that is 0.06 eV wider."]}, "run_times": {"this_property": ["HSE06 single point (40 atoms, 9 k-points, spin-polarised): 6.1 min on 16 vCPUs (AMD EPYC).", "HSE06 DFPT permittivity and Born charges with their ground state (40 atoms, 9 k-points, spin-polarised): 36 min on 32 vCPUs (AMD EPYC).", "Together these used 21 vCPU-hours."]}}